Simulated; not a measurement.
{"formula": "Mn2Pd8S", "space_group": "Immm", "property": "electric field gradients and quadrupole couplings", "method": {"name": "r²SCAN", "program": "dft", "known_error": "In our tests on 74 crystals, none a known magnet or with a U, 83 quadrupole couplings lay typically 10% from the measured ones, but small ones can be far off, and in four salts with nearly degenerate d orbitals Fe's Mössbauer splittings were mostly 1.6 to 3 times too large."}, "notes": ["The gradients are for atoms at rest. Vzz is the tensor's principal value of largest size. A coupling is the size of eQVzz/h, for the isotope's tabulated quadrupole moment Q (Stone, IAEA, INDC(NDS)-0833, 2021). A site's number counts its element's sites in the structure's order.", "The gradients are those of the magnetic state, whose order, uneven filling of the orbitals or slight distortion can give a site a gradient or an asymmetry that the structure's symmetry forbids. Where it makes a site's atoms differ, the largest is given. An NQR line leaves out the hyperfine field of that order, which would split it.", "The remaining notes are on the crystal's structure and ground state.", "A non-collinear magnetic order, of which none was calculated, may be lower.", "r²SCAN can give a metal moments that are too large, or that the real one lacks, and can choose the wrong order."], "caution": "Some of these results are doubtful; see the notes after them.", "values": {"sites": {"Mn": {"Vzz_1e21_V_per_m2": -0.94, "asymmetry": 0.17, "Vzz_axis": "along a", "isotope": "55Mn", "quadrupole_coupling_size_MHz": 7.5, "highest_NQR_line_MHz": 2.24}, "Pd1": {"Vzz_1e21_V_per_m2": null}, "Pd2": {"Vzz_1e21_V_per_m2": null}, "Pd3": {"Vzz_1e21_V_per_m2": null}, "S": {"Vzz_1e21_V_per_m2": -2.03, "asymmetry": 0.11, "isotope": "33S", "quadrupole_coupling_size_MHz": 3.4, "highest_NQR_line_MHz": 1.7}}}, "structure": {"cell": {"a": 4.489, "b": 5.599, "c": 13.278}, "sites": [["Mn", "4i", 0, 0, 0.1874], ["Pd", "4g", 0, 0.246, 0], ["Pd", "4j", 0.5, 0, 0.3111], ["Pd", "8l", 0, 0.2577, 0.3666], ["S", "2c", 0.5, 0.5, 0]], "relaxed_in": "r²SCAN", "starting_structure": "a calculated one from the Alexandria database"}, "ground_state": {"method": "r²SCAN", "program": "dft", "energy_above_hull_meV_per_atom": 49, "magnetic_order": "antiferromagnetic"}, "notes_on_the_results": {"notes": ["In 10²¹ V/m², Vzz comes out as +1.65 (asymmetry 0.75) at Pd1, −2.4 (asymmetry 0.81) at Pd2 and +2.99 (asymmetry 0.20) at Pd3. That isn't given as a value, since it's what is left of large parts that cancel, on which our codes have disagreed.", "By Löwdin's projections, Mn's d orbitals hold 5.40 electrons, and dxy + dx²−y² − (dxz + dyz)/2 − dz² is −0.01, with z along the axis of Vzz. These counts move charge from anions to cations, so they compare only between sites with like neighbours, and to about 0.03 electron. A positive imbalance makes Vzz more positive, but uneven p orbitals, which aren't counted, often outweigh it.", "At S, a coarser mesh of k-points may change the gradient by up to a quarter, or by 0.04 × 10²¹ V/m² where it is small.", "Where the asymmetry is near 1, Vzz's sign and axis say little.", "The remaining notes are on the crystal's structure and ground state.", "Another structure of this formula, one built by analogy with a form of Pd₈In₂Se, in space group P4/mmm, lies 48 meV per atom below the crystal."]}, "run_times": {"this_property": ["r²SCAN single point with electric field gradients, 2 runs (22 atoms, spin-polarised): 2.0 min (270 k-points) and 5.0 min (576 k-points) on 16 vCPUs (Intel Xeon).", "r²SCAN single point (22 atoms, 270 k-points, spin-polarised): 3.0 min on 16 vCPUs (Intel Xeon).", "Together these used 2.7 vCPU-hours."]}}